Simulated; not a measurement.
{"formula": "Al(OH)3", "space_group": "P2_1/c", "property": "band gap", "method": {"name": "HSE06, without phonons or spin–orbit coupling, but for the values that name the coupling", "program": "dft"}, "notes": ["Coordinates of k are in the reciprocal axes of the conventional cell.", "The remaining notes are on the crystal's structure and ground state.", "A real form can lie above another if it is made at high pressure or temperature. DFT can also misrank two forms, as r²SCAN puts rutile above anatase, and hcp Co above bcc."], "values": {"band_gap_eV": 7.2, "gap_type": "indirect", "valence_top_at": "zone-boundary point k = (0.5, 0.5, −0.5)", "conduction_bottom_at": "Γ", "least_direct_gap_eV": 7.26, "least_direct_gap_at": "Γ", "band_gap_with_spin_orbit_eV": 7.2}, "structure": {"cell": {"a": 8.594, "b": 5.033, "c": 12.424, "beta": 129.73}, "sites": [["Al", "4e", 0.163, 0.0254, 0.4978], ["Al", "4e", 0.33, 0.5327, 0.4979], ["O", "4e", 0.0929, 0.7177, 0.393], ["O", "4e", 0.1061, 0.6361, 0.1061], ["O", "4e", 0.21, 0.2188, 0.3873], ["O", "4e", 0.2734, 0.152, 0.1047], ["O", "4e", 0.4117, 0.6329, 0.3916], ["O", "4e", 0.4275, 0.6439, 0.1038], ["H", "4e", -0.0036, 0.7209, 0.2908], ["H", "4e", 0.1759, 0.0531, 0.1043], ["H", "4e", 0.2038, 0.611, 0.2072], ["H", "4e", 0.2993, 0.1403, 0.3742], ["H", "4e", 0.4365, 0.6817, 0.8853], ["H", "4e", 0.4857, 0.1593, 0.2941]], "relaxed_in": "r²SCAN+rVV10", "starting_structure": "a measured one from the Crystallography Open Database"}, "ground_state": {"method": "r²SCAN+rVV10", "program": "dft", "energy_above_hull_meV_per_atom": 12, "band_gap_eV": 5.87, "magnetic_order": "none"}, "notes_on_the_results": {"notes": ["Spin–orbit coupling doesn't change the gap in r²SCAN on this structure, and so is taken not to change HSE06's.", "The remaining notes are on the crystal's structure and ground state.", "The crystal lies 12 meV per atom above another structure of this formula, one from the Materials Project in space group P2_12_12_1."], "on_the_method": {"known_error": "In our tests on 19 crystals other than halides to which it gave over 6 eV, HSE06 missed the measured gap, mostly an edge of absorption, by 0.65 eV on average, and was usually too narrow."}}, "run_times": {"this_property": ["HSE06 single point with band energies (56 atoms, 18 k-points, bands at 6 k-points): 30 s on 16 vCPUs (AMD EPYC).", "r²SCAN single point, 2 runs (56 atoms): 6 s (24 k-points) and 11 s (90 k-points) on 16 vCPUs (AMD EPYC).", "r²SCAN single point with band energies, 2 runs (56 atoms, 24 k-points): 8 s (bands at 11 k-points) and 16 s (bands at 69 k-points) on 16 vCPUs (AMD EPYC).", "r²SCAN+SOC single point with band energies (56 atoms, 24 k-points, with a search for the band edges over many further k-points): 20 s on 16 vCPUs (AMD EPYC).", "Together these used 24 vCPU-minutes.", "Of these, the runs added for a study of the band edges with spin–orbit coupling (methods run: r²SCAN, r²SCAN+SOC) used 16 vCPU-minutes.", "A calculation may also rest on runs that weren't added for it."]}}